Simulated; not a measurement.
{"material": "amorphous SiO₂/largely crystalline HfO₂ with an oxide layer of 75% Ac and 25% Lu", "family": "dipole layers between amorphous silica and largely crystalline hafnia", "design": {"dopant": "Ac", "codopant": "Lu", "share": 25}, "added_cations_1e14_per_cm2": {"Ac": 5.44, "Lu": 1.81}, "method": "Learned potentials made this structure. NEP89 quenched the two films, and PET-MAD relaxed them, and then, with every mass set to 25 u, melted the middle of the stack at 5000 K, held it at 3200 K for 4.5 ps, cooled it to 1400 K in 9 ps and then to 100 K, and relaxed it. r²SCAN at 500 eV (PAW, Γ point, dipole correction) then relaxed it for up to 12 steps, towards 0.12 eV/Å. Atoms tagged 0 stayed where the potentials put them, and those tagged 2 moved as one body. The undoped stacks' and crystalline oxides' values were calculated beforehand in the DFT code, with the same PAW files. A threshold shift is the vacuum step of a blank, which is the same stack with a layer of HfO₂, less this stack's.", "check_against_measurements": "This method missed its check: for six elements, differences between mean shifts were 0.32 V off, where 0.25 was allowed and predicting no change gives 0.44. That supports a large change's direction, and not its size. The other quantities are unchecked. No measured shift was compared for Ac. No measured shift was compared for Lu.", "limits": "There is no silicon channel, gate metal or fixed charge, and the layer was put at the interface by hand. The potentials have no explicit long-range electrostatics. PET-MAD's energies favour large dipoles more than r²SCAN's do, so it probably exaggerates differences between layers. The slab's free faces can set its gap. The melt's height is fixed by an assumed volume for each oxide, which the added thickness mostly repeats.", "note": "This is one small glass. Its step scatters from glass to glass by 0.6 to 1.2 V, depending on the layer, so only the mean of many is a prediction. A state's shares are as the DFT code divides it among the atoms, and another division would give other shares.", "zero_of_the_shifts": "The blank only adds HfO₂ to HfO₂, which should shift nothing, yet its vacuum step lies 0.26 ± 0.05 V from that of the stack with no layer, for an unknown cause. So the zero of these shifts is unsure by about that much, and those from the blank were mostly more negative than the measured ones.", "threshold_shift_of_all_cells_V": {"mean": -0.499, "standard_error": 0.071, "cells": 128, "mean_from_the_stack_with_no_layer": -0.234}, "r2SCAN": {"vacuum_step_hafnia_less_silica_eV": -1.542, "slab_gap_eV": 4.237, "highest_filled_state_shares": {"O": 0.92, "Si": 0.0, "Hf": 0.03, "Lu": 0.0, "Ac": 0.04}, "lowest_empty_state_shares": {"O": 0.43, "Si": 0.0, "Hf": 0.53, "Lu": 0.0, "Ac": 0.03}, "threshold_shift_V": 0.44, "largest_force_left_eV_per_angstrom": 0.239, "dopants": {"Ac": {"effective_coordination_number": 5.46, "oxygen_bond_angstrom": 2.52, "share_of_its_oxygens_on_Si": 0.41, "share_of_its_oxygens_on_Hf": 0.72}, "Lu": {"effective_coordination_number": 5.15, "oxygen_bond_angstrom": 2.205, "share_of_its_oxygens_on_Si": 0.55, "share_of_its_oxygens_on_Hf": 0.55}}, "Si_O_Si_bridges": 40, "oxygens_on_one_Si": 16, "O_O_bonds": 0}, "structure_from_the_learned_potentials": {"cell_angstrom": [10.5, 10.5, 30.0], "elements": "O Si O Si O O Si Si O Si O Si O O O O Si O O O O Si Si O O O Si O O O O O Si O O O O Si O O O O Si O O Si Si Si O O O Si O O Si O O O O O O Si Si O O O O O Si Si Si Si O O O O O Hf O Hf O Hf O O O O Hf O O O Hf O O O Hf Hf O O O O O Hf O O O Hf O O O O O Hf Hf Hf Hf Hf Hf O O Hf O O O O Hf Hf O Hf O O Hf O Hf O O O O Hf Hf Hf O O O O O O O O O Lu Ac Ac Ac O Ac O O O O Lu O Ac Ac O", "tags": "11000111100000111010100001100110101010001001010000001100100111111111110012121112111122121221121111122122122212211212212221221212222211112212121111111111111111111111", "positions_angstrom": [[10.302, 4.452, 13.595], [7.061, 2.307, 11.491], [5.775, 4.204, 5.721], [0.482, 7.724, 6.365], [7.397, 4.171, 7.731], [2.79, 3.498, 10.049], [5.588, 10.153, 11.358], [5.972, 3.878, 16.116], [7.061, 3.593, 12.444], [7.151, 4.893, 6.284], [1.87, 5.605, 8.6], [2.647, 4.184, 8.61], [4.549, 8.046, 6.622], [10.038, 4.964, 7.596], [6.988, 2.571, 9.866], [6.87, 5.836, 10.673], [5.429, 6.37, 10.128], [0.224, 9.252, 5.82], [8.067, 7.812, 9.911], [6.677, 8.81, 7.735], [5.896, 1.176, 11.919], [1.114, 0.074, 6.273], [10.056, 5.0, 5.965], [2.691, 8.866, 8.526], [0.391, 0.531, 7.641], [2.01, 4.813, 12.113], [3.407, 4.182, 11.365], [0.072, 7.45, 7.94], [1.223, 1.496, 5.492], [9.844, 5.9, 9.979], [8.447, 1.56, 11.955], [8.544, 4.627, 5.46], [3.362, 8.791, 10.056], [0.797, 4.043, 5.484], [4.054, 3.196, 12.38], [3.434, 2.932, 5.776], [6.712, 9.936, 10.194], [5.918, 7.465, 7.254], [4.088, 4.281, 7.875], [10.306, 6.548, 5.482], [4.773, 4.871, 15.703], [8.363, 1.619, 7.826], [0.286, 5.98, 8.621], [0.444, 2.616, 11.764], [2.669, 10.062, 6.326], [1.002, 3.681, 12.813], [9.507, 0.617, 8.448], [7.537, 9.067, 9.081], [5.611, 6.534, 8.546], [2.092, 7.518, 6.313], [8.942, 9.605, 8.553], [4.738, 3.371, 6.678], [0.582, 8.642, 14.236], [9.984, 1.004, 9.975], [7.131, 2.637, 8.216], [1.788, 3.089, 7.738], [8.757, 6.48, 12.27], [5.706, 2.26, 7.449], [6.842, 6.506, 6.316], [4.159, 7.744, 14.506], [4.098, 10.158, 10.666], [0.839, 10.257, 13.998], [5.492, 8.724, 14.332], [6.694, 7.88, 15.052], [4.318, 5.404, 10.832], [4.686, 7.815, 10.4], [5.618, 9.197, 12.73], [2.154, 8.338, 10.977], [9.986, 1.301, 11.555], [8.436, 6.476, 10.706], [1.808, 2.898, 6.1], [3.081, 8.616, 6.96], [3.617, 3.028, 19.903], [2.045, 9.054, 24.536], [5.374, 10.115, 15.196], [5.545, 9.052, 24.532], [6.736, 10.004, 17.968], [0.28, 6.511, 20.394], [6.228, 4.135, 17.738], [3.796, 2.654, 24.098], [3.609, 5.742, 18.424], [3.824, 0.956, 20.343], [2.061, 6.09, 15.265], [5.599, 0.211, 20.901], [3.798, 4.124, 22.707], [7.297, 4.122, 22.716], [3.775, 6.554, 16.289], [2.054, 6.611, 24.48], [10.156, 2.874, 16.308], [0.295, 4.126, 22.719], [7.295, 2.65, 24.102], [5.921, 5.209, 20.685], [8.441, 1.673, 18.178], [9.045, 6.61, 24.487], [3.663, 7.88, 19.099], [0.366, 9.676, 20.036], [1.714, 8.01, 19.992], [9.096, 0.284, 20.655], [7.232, 2.753, 20.125], [2.049, 3.802, 24.528], [7.299, 1.397, 22.516], [0.882, 4.411, 15.533], [3.804, 6.652, 22.521], [0.288, 1.4, 22.521], [9.045, 5.347, 20.794], [5.548, 5.241, 23.004], [0.293, 9.372, 22.722], [7.298, 6.65, 22.525], [2.549, 7.853, 17.33], [3.794, 9.372, 22.715], [9.043, 3.801, 24.536], [5.561, 3.605, 19.5], [2.205, 4.329, 18.982], [3.797, 7.903, 24.108], [1.114, 1.596, 17.156], [0.295, 7.905, 24.115], [9.045, 5.242, 23.011], [1.949, 0.22, 20.882], [5.547, 1.358, 24.468], [7.296, 7.902, 24.112], [3.794, 1.397, 22.516], [9.916, 5.721, 16.034], [7.298, 9.369, 22.717], [5.547, 6.608, 24.481], [7.037, 8.178, 17.075], [0.294, 2.654, 24.106], [8.714, 9.106, 16.504], [5.546, 10.486, 22.998], [0.297, 6.653, 22.53], [9.043, 9.053, 24.54], [2.044, 10.489, 23.004], [5.543, 3.8, 24.528], [7.102, 6.78, 20.373], [1.787, 3.099, 14.121], [7.654, 6.733, 18.355], [0.936, 2.577, 19.025], [2.044, 1.362, 24.472], [9.044, 10.489, 23.005], [7.175, 0.761, 19.578], [2.048, 5.242, 23.006], [5.001, 7.946, 17.304], [9.042, 1.359, 24.479], [9.549, 8.093, 20.06], [2.05, 3.681, 17.002], [0.299, 0.449, 15.402], [2.405, 10.408, 13.697], [3.691, 9.913, 19.0], [10.474, 0.221, 12.674], [5.314, 1.576, 18.794], [8.197, 4.929, 13.534], [3.95, 1.675, 14.105], [8.778, 4.492, 17.691], [0.314, 7.988, 16.572], [2.908, 1.103, 16.55], [9.765, 2.699, 20.67], [1.799, 5.135, 20.839], [5.766, 2.287, 15.853], [7.424, 4.341, 15.513], [0.45, 5.499, 18.65], [4.675, 0.153, 17.23], [0.539, 10.351, 18.21], [2.167, 7.374, 12.996], [8.294, 0.888, 16.012], [5.528, 7.814, 20.015]]}, "structure_after_r2SCAN": {"cell_angstrom": [10.5, 10.5, 30.0], "elements": "O Si O Si O O Si Si O Si O Si O O O O Si O O O O Si Si O O O Si O O O O O Si O O O O Si O O O O Si O O Si Si Si O O O Si O O Si O O O O O O Si Si O O O O O Si Si Si Si O O O O O Hf O Hf O Hf O O O O Hf O O O Hf O O O Hf Hf O O O O O Hf O O O Hf O O O O O Hf Hf Hf Hf Hf Hf O O Hf O O O O Hf Hf O Hf O O Hf O Hf O O O O Hf Hf Hf O O O O O O O O O Lu Ac Ac Ac O Ac O O O O Lu O Ac Ac O", "tags": "11000111100000111010100001100110101010001001010000001100100111111111110012121112111122121221121111122122122212211212212221221212222211112212121111111111111111111111", "positions_angstrom": [[10.119, 4.581, 13.267], [7.009, 2.452, 11.478], [5.775, 4.204, 5.721], [0.482, 7.724, 6.365], [7.397, 4.171, 7.731], [2.848, 3.509, 10.043], [5.567, 10.274, 11.248], [5.47, 3.927, 15.83], [7.062, 3.749, 12.399], [7.151, 4.893, 6.284], [1.87, 5.605, 8.6], [2.647, 4.184, 8.61], [4.549, 8.046, 6.622], [10.038, 4.964, 7.596], [6.961, 2.65, 9.846], [6.835, 5.948, 10.768], [5.412, 6.469, 10.133], [0.224, 9.252, 5.82], [8.067, 7.776, 9.808], [6.677, 8.81, 7.735], [5.848, 1.29, 11.85], [1.114, 0.074, 6.273], [10.056, 5.0, 5.965], [2.691, 8.866, 8.526], [0.391, 0.531, 7.641], [1.892, 4.869, 11.94], [3.38, 4.31, 11.341], [0.072, 7.45, 7.94], [1.223, 1.496, 5.492], [9.842, 5.901, 9.986], [8.374, 1.671, 11.925], [8.544, 4.627, 5.46], [3.39, 8.887, 10.033], [0.797, 4.043, 5.484], [4.056, 3.42, 12.418], [3.434, 2.932, 5.776], [6.76, 9.99, 10.176], [5.918, 7.465, 7.254], [4.088, 4.281, 7.875], [10.306, 6.548, 5.482], [4.326, 4.958, 15.376], [8.363, 1.619, 7.826], [0.286, 5.98, 8.621], [0.407, 2.606, 11.621], [2.669, 10.062, 6.326], [0.852, 3.764, 12.611], [9.507, 0.617, 8.448], [7.537, 9.067, 9.081], [5.611, 6.534, 8.546], [2.092, 7.518, 6.313], [8.942, 9.605, 8.553], [4.738, 3.371, 6.678], [0.086, 8.728, 14.206], [9.924, 1.051, 9.929], [7.131, 2.637, 8.216], [1.788, 3.089, 7.738], [8.823, 6.715, 12.233], [5.706, 2.26, 7.449], [6.842, 6.506, 6.316], [3.765, 7.804, 14.166], [4.112, 10.313, 10.496], [0.502, 10.277, 13.911], [5.163, 8.686, 14.074], [6.296, 7.708, 14.754], [4.248, 5.546, 10.776], [4.74, 7.951, 10.316], [5.501, 9.288, 12.57], [2.199, 8.474, 10.976], [9.88, 1.345, 11.485], [8.432, 6.525, 10.702], [1.808, 2.898, 6.1], [3.081, 8.616, 6.96], [3.144, 3.194, 19.562], [1.619, 9.27, 24.16], [5.172, 10.038, 15.025], [5.119, 9.268, 24.156], [6.339, 10.157, 17.695], [-0.155, 6.679, 20.0], [5.723, 4.288, 17.431], [3.37, 2.87, 23.722], [3.195, 5.87, 18.11], [3.398, 1.121, 19.973], [1.59, 6.219, 15.089], [5.164, 0.401, 20.558], [3.372, 4.34, 22.331], [6.872, 4.338, 22.34], [3.38, 6.687, 15.94], [1.628, 6.827, 24.104], [9.749, 3.017, 16.012], [-0.131, 4.342, 22.344], [6.869, 2.866, 23.727], [5.51, 5.43, 20.334], [7.996, 1.878, 17.848], [8.619, 6.826, 24.112], [3.236, 8.031, 18.722], [-0.088, 9.857, 19.727], [1.243, 8.191, 19.619], [8.64, 0.452, 20.332], [6.768, 2.983, 19.778], [1.623, 4.018, 24.152], [6.874, 1.613, 22.14], [0.48, 4.509, 15.264], [3.378, 6.868, 22.146], [-0.138, 1.616, 22.146], [8.622, 5.534, 20.431], [5.122, 5.457, 22.628], [-0.133, 9.588, 22.346], [6.872, 6.866, 22.149], [2.146, 8.001, 16.998], [3.368, 9.588, 22.339], [8.618, 4.017, 24.16], [5.078, 3.819, 19.196], [1.77, 4.482, 18.625], [3.371, 8.119, 23.733], [0.711, 1.722, 16.855], [-0.131, 8.121, 23.74], [8.62, 5.458, 22.636], [1.522, 0.391, 20.527], [5.121, 1.574, 24.092], [6.87, 8.118, 23.736], [3.368, 1.613, 22.14], [9.314, 5.745, 15.51], [6.872, 9.585, 22.342], [5.121, 6.824, 24.106], [6.597, 8.338, 16.721], [-0.132, 2.87, 23.73], [8.245, 9.247, 16.11], [5.12, 10.702, 22.623], [-0.128, 6.869, 22.154], [8.618, 9.269, 24.164], [1.618, 10.705, 22.629], [5.117, 4.016, 24.153], [6.712, 7.005, 19.988], [1.547, 3.203, 13.967], [7.264, 6.904, 17.973], [0.452, 2.781, 18.703], [1.618, 1.578, 24.097], [8.618, 10.705, 22.63], [6.734, 0.969, 19.208], [1.623, 5.458, 22.63], [4.575, 8.06, 16.995], [8.616, 1.575, 24.103], [9.082, 8.254, 19.697], [1.671, 3.778, 16.708], [-0.097, 0.662, 15.152], [2.071, 10.312, 13.637], [3.286, 10.061, 18.672], [10.282, 0.159, 12.485], [4.872, 1.765, 18.485], [8.032, 5.244, 13.582], [3.599, 1.621, 13.828], [8.275, 4.556, 17.381], [-0.183, 7.999, 16.483], [2.5, 1.204, 16.284], [9.276, 2.907, 20.321], [1.338, 5.322, 20.473], [5.239, 2.317, 15.648], [6.968, 4.244, 15.264], [0.029, 5.742, 18.199], [4.305, 0.32, 16.924], [0.079, 10.509, 17.916], [1.452, 7.37, 12.786], [7.862, 1.061, 15.629], [5.136, 8.01, 19.648]]}, "run_times": ["melt and quench of 2 cells with the learned potential PET-MAD, 64 runs (164 atoms): 3,224 to 7,169 s each on 4 vCPUs (AMD EPYC, Intel Xeon).", "r²SCAN relaxation, 128 runs (164 atoms): 343 to 2,541 s each on 16 vCPUs (AMD EPYC, Intel Xeon).", "HSE06 single point, 4 runs (164 atoms): 760 to 2,092 s each on 16 vCPUs (AMD EPYC, Intel Xeon)."]}